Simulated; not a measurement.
{"material": "CoAl(110) on B-ended ScB₂(11−21) (aluminium diboride structure)", "family": "metal films on borides", "design": {"metal": "CoAl(110)", "substrate": "ScB2(11-21):B"}, "interface": "CoAl(110) on B-ended ScB₂(11−21) (aluminium diboride structure)", "metal_structure": "caesium chloride", "model": "A clean film on a clean face, at 0 K. It is strained to a common cell with at least six of its atoms to a layer, and never to a smaller one or a multiple of that, even where the two lattices match, so it usually meets the face at many different sites. The work of adhesion is the work to part them, or twice the metal's surface energy if that is less. The contact angle follows from it by the Young–Dupré equation.", "method": "r²SCAN+rVV10 with PAW at 450 eV, in the DFT code. The learned potential PET-MAD searched for the face's reconstruction and the film's placing, and DFT relaxed the lowest that it found, with the ceramic's lower half held and the film's outer layers rigid. There is no dipole correction. Each material's crystal and surface energy, and an insulator's band edges, were calculated once beforehand, and aren't among this design's timed runs.", "check_against_measurements": {"summary": "The work of adhesion was compared with published wetting, mostly read at second hand (Samsonov 1973, Passerone 2006 and 2007, and others). Nearly all is of liquid drops, whose works were divided by 0.78, the median ratio of the liquids' measured tensions to the calculated surface energies. On 18 pairs, changes were 1.21 J/m² off, against 1.36 for predicting none. All 18 were calculated to wet fully, though 13 were measured at over 90°, perhaps on oxidised faces. Each value is then twice the metal's surface energy, whatever the substrate. With one disputed pair, Cu on TiB₂, the method is no better than predicting no change. The height is unchecked. Those pairs are all on TiB₂, ZrB₂ and HfB₂, so the other borides are unchecked, as are films of Sb, Bi and compounds.", "properties": {"work of adhesion": {"bar": "missed, with an error in a change of 1.21 J/m² where at most 0.45 was allowed, and 55% of signs right where 80% were needed", "least_change_taken_as_resolved": "1.3 J/m²"}}}, "known_limit": "The work to part is the strained film's, while the metal's surface energy is the unstrained one. The contact angle, the cap on the work of adhesion and any interface energy therefore mix the two, and may be biased where the strain changes the film's area by over 5%, as it does in this cell. The size of that bias wasn't calculated.", "warnings": ["This face's ending names its highest atoms, or an ionic crystal's highest cation, which needn't make up its whole outer plane.", "The film is perfectly ordered, and none of its elements is let gather at a face. Its contact angle is only formal."], "caution": "Some of these results are doubtful; see the notes after them.", "work_of_adhesion_J_per_m2": 4.22, "work_to_part_J_per_m2": 4.22, "work_to_part_before_sides_relax_J_per_m2": 6.44, "work_to_part_by_PET_MAD_J_per_m2": 3.89, "given_back_as_sides_relax_J_per_m2": {"film": 1.07, "ceramic": 1.14}, "contact_angle_degrees": 55, "metal_surface_energy_J_per_m2": 2.67, "ceramic_surface_energy_mean_of_both_faces_J_per_m2": 3.21, "first_layer_above_highest_ceramic_atom_angstrom": 1.47, "first_layer_to_nearest_ceramic_atom": {"Al–B": {"least_angstrom": 2.1, "mean_angstrom": 2.33, "film_atoms": 6, "film_atoms_near_the_least": 5, "near_means_within_angstrom": 0.35}, "Al–Sc": {"least_angstrom": 2.77, "mean_angstrom": 2.95, "film_atoms": 6, "film_atoms_near_the_least": 5, "near_means_within_angstrom": 0.35}, "Co–B": {"least_angstrom": 1.96, "mean_angstrom": 2.09, "film_atoms": 6, "film_atoms_near_the_least": 6, "near_means_within_angstrom": 0.35}, "Co–Sc": {"least_angstrom": 2.6, "mean_angstrom": 2.76, "film_atoms": 6, "film_atoms_near_the_least": 5, "near_means_within_angstrom": 0.35}}, "in_the_top_angstrom_of_a_cell_of_the_bare_face": "2 B and 1 Sc", "area_angstrom2": 62.8, "film_principal_strains": [-0.0333, -0.0351], "angle_as_laid_between_film_shortest_in_plane_bond_and_face_shortest_repeat_degrees": 0.0, "k_mesh": [5, 2, 1], "crystals": ["ScB₂ is indexed in P6/mmm, with a = 3.139 Å, c = 3.518 Å, as DFT relaxed it. It started from the Crystallography Open Database's entry 1510831, which PET-MAD relaxed first.", "CoAl is indexed in Pm-3m, with a = 2.818 Å, as DFT relaxed it. It started from the Materials Project's entry mp-284, which PET-MAD relaxed first."], "structure_relaxed_by_PET_MAD": {"cell_angstrom": [[4.715, 0.0, 0.0], [-0.023, 13.328, 0.0], [0.0, 0.0, 26.616]], "elements": ["B", "B", "B", "B", "B", "B", "Sc", "Sc", "Sc", "B", "B", "B", "B", "B", "B", "Sc", "Sc", "Sc", "B", "B", "B", "B", "B", "B", "Sc", "Sc", "Sc", "B", "B", "B", "B", "B", "B", "Sc", "Sc", "Sc", "B", "B", "B", "B", "B", "B", "Sc", "Sc", "Sc", "B", "B", "B", "B", "B", "B", "Sc", "Sc", "Sc", "Al", "Al", "Al", "Al", "Al", "Al", "Co", "Co", "Co", "Co", "Co", "Co", "Al", "Al", "Al", "Al", "Al", "Al", "Co", "Co", "Co", "Co", "Co", "Co", "Al", "Al", "Al", "Al", "Al", "Al", "Co", "Co", "Co", "Co", "Co", "Co", "Al", "Al", "Al", "Al", "Al", "Al", "Co", "Co", "Co", "Co", "Co", "Co"], "positions_angstrom": [[3.664, 12.824, 13.364], [1.649, 4.37, 13.206], [0.284, 8.712, 13.339], [1.525, 10.176, 13.338], [4.448, 1.213, 13.446], [2.782, 5.707, 13.28], [1.202, 12.597, 12.676], [4.016, 3.656, 12.68], [2.64, 8.158, 12.651], [2.378, 10.554, 11.862], [0.717, 1.682, 11.93], [3.925, 6.103, 11.953], [3.49, 11.976, 11.883], [1.682, 3.166, 11.905], [0.258, 7.609, 11.944], [4.74, 9.995, 11.244], [3.128, 1.097, 11.286], [1.551, 5.565, 11.155], [4.466, 12.401, 10.488], [2.834, 3.504, 10.492], [1.314, 7.968, 10.484], [2.359, 9.446, 10.479], [0.79, 0.553, 10.52], [3.909, 4.985, 10.496], [2.092, 11.855, 9.78], [0.486, 2.956, 9.768], [3.662, 7.408, 9.776], [3.379, 9.817, 9.064], [1.823, 0.932, 9.064], [0.244, 5.374, 9.064], [4.425, 11.298, 9.064], [2.868, 2.412, 9.064], [1.289, 6.855, 9.064], [1.04, 9.25, 8.363], [4.199, 0.364, 8.363], [2.619, 4.807, 8.363], [0.762, 11.668, 7.606], [3.921, 2.782, 7.606], [2.341, 7.225, 7.606], [1.804, 13.145, 7.607], [0.248, 4.26, 7.607], [3.383, 8.702, 7.607], [3.119, 11.11, 6.86], [1.563, 2.225, 6.86], [4.698, 6.668, 6.86], [4.503, 9.096, 6.289], [2.946, 0.211, 6.289], [1.367, 4.654, 6.289], [0.766, 10.481, 6.289], [3.925, 1.596, 6.289], [2.345, 6.038, 6.289], [0.547, 12.925, 5.5], [3.706, 4.04, 5.5], [2.126, 8.483, 5.5], [4.514, 11.239, 14.853], [6.027, 22.3, 15.166], [2.778, 13.622, 15.098], [4.582, 18.033, 15.179], [6.092, 15.778, 14.66], [2.951, 20.189, 15.172], [5.141, 13.536, 15.07], [6.858, 11.354, 15.015], [3.762, 15.756, 15.111], [5.435, 19.612, 13.537], [6.956, 17.974, 15.042], [3.656, 22.376, 15.043], [6.046, 12.419, 17.079], [2.936, 10.22, 17.064], [4.468, 14.652, 17.106], [6.046, 19.113, 17.086], [2.916, 16.864, 17.096], [4.507, 21.29, 17.079], [3.694, 12.423, 17.095], [5.286, 10.198, 17.086], [6.809, 14.665, 17.101], [3.677, 19.083, 17.171], [5.292, 16.871, 17.114], [6.876, 21.326, 17.17], [4.494, 11.317, 19.124], [6.046, 22.423, 19.124], [2.918, 13.538, 19.124], [4.482, 17.981, 19.124], [6.058, 15.76, 19.124], [2.907, 20.202, 19.124], [5.276, 13.538, 19.124], [6.851, 11.317, 19.124], [3.7, 15.76, 19.124], [5.264, 20.202, 19.124], [6.84, 17.981, 19.124], [3.689, 22.423, 19.124], [6.064, 12.428, 21.116], [2.924, 10.206, 21.116], [4.488, 14.649, 21.116], [6.052, 19.091, 21.116], [2.913, 16.87, 21.116], [4.476, 21.313, 21.116], [3.706, 12.428, 21.116], [5.282, 10.206, 21.116], [6.846, 14.649, 21.116], [3.695, 19.091, 21.116], [5.27, 16.87, 21.116], [6.834, 21.313, 21.116]]}, "structure_relaxed_by_DFT": {"cell_angstrom": [[4.715, 0.0, 0.0], [-0.023, 13.328, 0.0], [0.0, 0.0, 26.616]], "elements": ["B", "B", "B", "B", "B", "B", "Sc", "Sc", "Sc", "B", "B", "B", "B", "B", "B", "Sc", "Sc", "Sc", "B", "B", "B", "B", "B", "B", "Sc", "Sc", "Sc", "B", "B", "B", "B", "B", "B", "Sc", "Sc", "Sc", "B", "B", "B", "B", "B", "B", "Sc", "Sc", "Sc", "B", "B", "B", "B", "B", "B", "Sc", "Sc", "Sc", "Al", "Al", "Al", "Al", "Al", "Al", "Co", "Co", "Co", "Co", "Co", "Co", "Al", "Al", "Al", "Al", "Al", "Al", "Co", "Co", "Co", "Co", "Co", "Co", "Al", "Al", "Al", "Al", "Al", "Al", "Co", "Co", "Co", "Co", "Co", "Co", "Al", "Al", "Al", "Al", "Al", "Al", "Co", "Co", "Co", "Co", "Co", "Co"], "positions_angstrom": [[3.664, 12.837, 13.345], [1.693, 4.359, 13.193], [0.299, 8.634, 13.336], [1.548, 10.177, 13.344], [4.463, 1.228, 13.436], [2.762, 5.725, 13.263], [1.188, 12.598, 12.683], [4.049, 3.685, 12.687], [2.639, 8.153, 12.654], [2.355, 10.561, 11.847], [0.707, 1.693, 11.899], [3.916, 6.117, 11.932], [3.467, 11.986, 11.87], [1.694, 3.17, 11.885], [0.258, 7.6, 11.918], [4.722, 9.989, 11.268], [3.135, 1.101, 11.289], [1.538, 5.561, 11.161], [4.459, 12.398, 10.485], [2.842, 3.503, 10.493], [1.297, 7.967, 10.475], [2.34, 9.45, 10.47], [0.795, 0.553, 10.512], [3.903, 4.994, 10.488], [2.09, 11.853, 9.785], [0.488, 2.954, 9.767], [3.655, 7.406, 9.772], [3.379, 9.817, 9.064], [1.823, 0.932, 9.064], [0.244, 5.374, 9.064], [4.425, 11.298, 9.064], [2.868, 2.412, 9.064], [1.289, 6.855, 9.064], [1.04, 9.25, 8.363], [4.199, 0.364, 8.363], [2.619, 4.807, 8.363], [0.762, 11.668, 7.606], [3.921, 2.782, 7.606], [2.341, 7.225, 7.606], [1.804, 13.145, 7.607], [0.248, 4.26, 7.607], [3.383, 8.702, 7.607], [3.119, 11.11, 6.86], [1.563, 2.225, 6.86], [4.698, 6.668, 6.86], [4.503, 9.096, 6.289], [2.946, 0.211, 6.289], [1.367, 4.654, 6.289], [0.766, 10.481, 6.289], [3.925, 1.596, 6.289], [2.345, 6.038, 6.289], [0.547, 12.925, 5.5], [3.706, 4.04, 5.5], [2.126, 8.483, 5.5], [4.495, 11.272, 14.89], [6.035, 22.3, 15.16], [2.794, 13.622, 15.088], [4.586, 18.058, 15.193], [6.105, 15.791, 14.733], [2.936, 20.191, 15.168], [5.158, 13.556, 15.065], [6.838, 11.348, 15.004], [3.785, 15.761, 15.083], [5.408, 19.611, 13.516], [6.96, 17.972, 15.04], [3.672, 22.384, 14.971], [6.049, 12.428, 17.074], [2.945, 10.222, 17.052], [4.472, 14.662, 17.1], [6.056, 19.126, 17.08], [2.934, 16.87, 17.088], [4.509, 21.301, 17.066], [3.694, 12.43, 17.078], [5.292, 10.21, 17.064], [6.814, 14.671, 17.087], [3.686, 19.091, 17.161], [5.31, 16.876, 17.1], [6.881, 21.336, 17.156], [4.5, 11.323, 19.123], [6.053, 22.43, 19.123], [2.925, 13.544, 19.123], [4.489, 17.987, 19.123], [6.064, 15.766, 19.123], [2.913, 20.208, 19.123], [5.282, 13.544, 19.123], [6.858, 11.323, 19.123], [3.707, 15.766, 19.123], [5.271, 20.208, 19.123], [6.846, 17.987, 19.123], [3.695, 22.43, 19.123], [6.07, 12.434, 21.115], [2.931, 10.212, 21.115], [4.495, 14.655, 21.115], [6.059, 19.098, 21.115], [2.919, 16.876, 21.115], [4.483, 21.319, 21.115], [3.713, 12.434, 21.115], [5.288, 10.212, 21.115], [6.852, 14.655, 21.115], [3.701, 19.098, 21.115], [5.277, 16.876, 21.115], [6.84, 21.319, 21.115]]}, "notes_on_the_results": {"warnings": ["The first layer has been pulled out of shape. For 1 of its 6 Co, the nearest atom of the film's other layers is 3.65 Å away, against 2.41 Å as it was laid. Parting the film just behind that layer wasn't calculated.", "The ceramic's top, from which the height is taken, is at its highest B, and 0.34 Å above the bare face's. Of the atoms in its outer 1 Å, 5 of 6 B have risen by 0.17 to 0.34 Å and 1 of 3 Sc has sunk by 0.12 Å. The rest have kept their heights within 0.1 Å.", "In every placing that PET-MAD tried, some atom left its layer, so this interface is not abrupt."]}, "run_times": ["search of a film's placings with PET-MAD (102 atoms): 90 s on 16 vCPUs (AMD EPYC).", "r²SCAN+rVV10 relaxation of a slab, 5 runs (48 to 102 atoms): 108 to 845 s each on 16 vCPUs (Intel Xeon)."]}